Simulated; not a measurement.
{"formula": "LaTi2Al20", "space_group": "Fd-3m", "property": "relaxed structure and ground state", "method": {"name": "r²SCAN+D3", "program": "dft", "in_general": "The crystal is relaxed with density functional theory in a plane-wave PAW code, using r²SCAN+D3, with spin. That is r²SCAN, a meta-GGA functional, with the D3(BJ) correction for dispersion forces. DFT starts from a learned potential's guess (PET-MAD or PET-OMat) where that lies near the starting structure, and from the starting structure too where the guess goes far. A few collinear magnetic orders are tried wherever a moment survives, and the relaxation keeps the starting symmetry unless such an order lowers it. All this is at 0 K, for perfectly ordered crystals, without zero-point energy, spin–orbit coupling or a Hubbard U. D3 adds an attraction between pairs of atoms, whose strength goes by their elements and their numbers of neighbours. It is used with Becke–Johnson damping and without its three-body term. D4 has one, but its pair terms differ too, since they depend on charges and have other fitted numbers. In the binding between layers, chains or molecules, that difference outweighed the triples in about half of 38 crystals that we compared. For some elements the pairs' strength can change abruptly with the number of neighbours, which put steps of up to 75 meV per atom in the energies of their measured crystals as we scaled the cells. Such steps turned up with Cr, Mn, Fe, Co, Ni, Ge, Mo, Tc, Ru, Pd, In, Sn, W, Re, Tl and Pb, though seldom with some of them."}, "values": {"volume_Å3_per_atom": 16.8, "density_g_per_cm3": 3.33, "formation_energy_eV_per_atom": -0.244, "band_gap_eV": 0.0, "magnetic_order": "none"}, "structure": {"origin_choice": 2, "cell": {"a": 14.567}, "sites": [["La", "8a", 0.125, 0.125, 0.125], ["Ti", "16d", 0.5, 0.5, 0.5], ["Al", "16c", 0, 0, 0], ["Al", "48f", 0.4873, 0.125, 0.125], ["Al", "96g", 0.059, 0.059, 0.3261]], "relaxed_in": "r²SCAN+D3", "starting_structure": "a measured one from the Crystallography Open Database", "before_relaxation": {"space_group": "Fd-3m", "origin_choice": 2, "cell": {"a": 14.771}, "sites": [["La", "8a", 0.125, 0.125, 0.125], ["Ti", "16d", 0.5, 0.5, 0.5], ["Al", "16c", 0, 0, 0], ["Al", "48f", 0.4871, 0.125, 0.125], ["Al", "96g", 0.0591, 0.0591, 0.3256]]}}, "measured": ["Measured at 298 K: a = 14.771 Å (Kangas et al., Journal of Solid State Chemistry, 2012; COD 1562862). The relaxed volume is 4.1% smaller. In the measured cell, the relaxed fractional coordinates put every atom within 0.01 Å of its measured place."], "notes_on_the_results": {"notes": ["Relaxed LaTi₂Al₂₀: space group Fd-3m, 46 atoms in the primitive cell, 16.80 Å³ per atom, 3.33 g/cm³", "Neighbours: La has 16 Al (4 at 3.15 and 12 at 3.23 Å). Ti has 12 Al (6 at 2.58 and 6 at 2.81 Å) [icosahedron]. Al1 has 12 Al at 3.12 Å and 2 La at 3.15 Å. Al2 has 2 Ti at 2.58 Å and 10 Al (2 at 2.71, 4 at 2.84 and 4 at 2.85 Å). Al3 has 10 Al at 2.71 to 3.12 Å, 1 Ti at 2.81 Å and 1 La at 3.23 Å.", "Formation energy: −0.244 eV per atom, from double hcp La (space group P6_3/mmc), ω-Ti (space group P6/mmm; r²SCAN+D3 puts this form 22 meV per atom lower than hcp Ti) and fcc Al (space group Fm-3m).", "Magnetism: no moments survive from a start with parallel spins.", "Band gap (r²SCAN+D3): none, so it is a metal. The density of states at the Fermi level, averaged over about 0.1 eV, is 0.31 per eV per atom."]}, "run_times": {"this_calculation": ["The learned potential PET-MAD, first guess at the structure, which DFT may not use (46 atoms): 7 s on 4 vCPUs (AMD EPYC).", "r²SCAN+D3 single point (46 atoms, 16 k-points, spin-polarised): 18 s on 4 vCPUs (AMD EPYC).", "r²SCAN+D3 single point, 3 runs (46 atoms): from 9 s (4×4×4 k-mesh, spin-polarised, light settings) to 17 s (4×4×4 k-mesh, light settings) on 16 vCPUs, summing to 39 s.", "r²SCAN+D3 relaxation (46 atoms, 4×4×4 k-mesh, 5 steps): 17 s on 16 vCPUs (AMD EPYC).", "r²SCAN+D3 single point with band energies (46 atoms, 4×4×4 k-mesh, bands at 32 k-points): 14 s on 16 vCPUs (AMD EPYC).", "s-dftd3, D3 dispersion energies at several volumes (46 atoms): 1 s on 4 vCPUs (Intel Xeon).", "Together these used 20 vCPU-minutes."]}}